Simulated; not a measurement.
{"formula": "La2Ni3IrGe4", "space_group": "P4mm", "property": "plasma frequency and Fermi velocity", "method": {"name": "r²SCAN", "program": "The DFT code and BoltzTraP2 26.3.1", "known_error": "In our tests on 28 metals, its plasma frequencies missed the measured ones by 13% in the median and were mostly too high, most of all in the magnets Fe and FeSn, at 1.7 and 2.6 times the measured."}, "notes": ["BoltzTraP2 interpolated the bands from 288 irreducible k-points. The sums over the Fermi surface are at 300 K, without spin–orbit coupling. The plasma frequency is Drude's, unscreened. All electrons are taken to have one mean free path λ, which isn't calculated. Correlations that make electrons heavier are left out."], "values": {"plasma_frequency_eV": 3.97, "rms_fermi_velocity_1e5_m_per_s": 4.26, "resistivity_times_mean_free_path_1e-16_ohm_m2": 14.1, "lowest_plasma_frequency_eV": 2.49, "highest_plasma_frequency_eV": 4.53, "resistivity_times_mean_free_path_along_best_axis_1e-16_ohm_m2": 10.7, "resistivity_times_mean_free_path_along_worst_axis_1e-16_ohm_m2": 38.3}, "structure": {"cell": {"a": 4.259, "c": 9.709}, "sites": [["La", "1a", 0, 0, 0], ["La", "1b", 0.5, 0.5, 0.4952], ["Ni", "1a", 0, 0, 0.6191], ["Ni", "2c", 0.5, 0, 0.2495], ["Ir", "1b", 0.5, 0.5, 0.8738], ["Ge", "1a", 0, 0, 0.3684], ["Ge", "1b", 0.5, 0.5, 0.1312], ["Ge", "2c", 0.5, 0, 0.7374]], "relaxed_in": "r²SCAN", "starting_structure": "a calculated one, made by putting other elements into a structure from the Materials Project or the Crystallography Open Database and relaxing it with the learned potential PET-OMat"}, "ground_state": {"method": "r²SCAN", "program": "dft", "energy_above_hull_meV_per_atom": 37, "magnetic_order": "none"}, "notes_on_the_results": {"notes": ["The plasma frequency is 4.53 eV in the ab plane and 2.49 along c, with a root mean square of 3.97. On their own k-mesh, these sums have 0.59 states per eV and atom at the Fermi level.", "The resistivity times λ is 10.7 × 10⁻¹⁶ Ω m² in the ab plane and 38.3 along c, with a harmonic mean of 14.1."]}, "run_times": {"this_property": ["r²SCAN single point with band energies (10 atoms, 256 k-points, bands at 56 k-points): 28 s on 4 vCPUs (AMD EPYC).", "r²SCAN single point with band energies, 4 runs (10 atoms, 256 k-points): from 15 s (bands at 126 k-points) to 33 s (bands at 320 k-points) on 16 vCPUs (AMD EPYC), summing to 97 s.", "BoltzTraP2, band interpolation and Boltzmann transport, 3 runs (10 atoms, 7 bands): from 4 s (56 irreducible k-points) to 5 s (288 irreducible k-points) on 4 vCPUs (AMD EPYC), summing to 13 s.", "Together these used 29 vCPU-minutes."]}}